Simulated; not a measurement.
{"formula": "La2Rh3Si5", "space_group": "Ibam", "property": "optical response and colour of a metal", "method": {"name": "r²SCAN", "program": "dft", "known_error": "In our tests on 21 metals, its reflectance near 633 nm missed the measured one by 4 percentage points in the median, but by 19 to 28 in copper, TiN and AuAl₂, and in an earlier test by 38 in VN."}, "notes": ["The spectrum is that of independent particles, without local fields or spin–orbit coupling. The free electrons' damping isn't calculated, but taken as 0.1 eV. The transitions between bands are smeared by 0.1 eV, and their lifetimes, which would smooth peaks and dips, are left out.", "A reflectance is a flat surface's at normal incidence, and the colour is that of its mirror reflection in daylight. They and ε are means over polarisations. The film is free-standing and has that mean ε, and the sunlight is AM1.5G. The sphere is far smaller than the wavelength, and a value for a range is a mean over photon energy.", "r²SCAN misplaces the f levels of La, so the transitions from or to them are unreliable.", "The lowest plasmon is taken as the first energy at which ε₁ rises through zero with an ε₂ under 2, or under 5 if that zero is sharp. The strongest peak of energy loss can lie far higher. Over 8 eV ε₁ often grazes zero, so the plasmon can be many eV wide, and another zero could have counted. Its energy hasn't been tested against measurement."], "structure": {"cell": {"a": 10.027, "b": 11.903, "c": 5.866}, "sites": [["La", "8j", 0.2327, 0.3697, 0], ["Rh", "4a", 0, 0, 0.25], ["Rh", "8j", 0.1101, 0.6384, 0], ["Si", "4b", 0.5, 0, 0.25], ["Si", "8g", 0, 0.2261, 0.25], ["Si", "8j", 0.1492, 0.1075, 0]], "relaxed_in": "r²SCAN", "starting_structure": "a calculated one from the Materials Project"}, "values": {"unscreened_plasma_energy_of_free_electrons_eV": 2.6, "least_unscreened_plasma_energy_over_polarisations_eV": 2.17, "polarisation_of_plasmon_and_onset": "along c", "lowest_plasmon_eV": 16.13, "interband_onset_eV": null, "reflectance_percent": {"450 nm": 43, "550 nm": 41, "633 nm": 43, "650 nm": 44}, "permittivity_at_633_nm": {"ε1": 2.5, "ε2": 13}, "interband_ε2": {"0.5 eV": 64, "0.75 eV": 43, "1 eV": 30, "1.25 eV": 23, "1.5 eV": 17, "2 eV": 13, "3 eV": 13, "5 eV": 10}, "colour_CIELAB": {"L*": 71, "a*": 1, "b*": -2, "C*": 2}, "sunlight_absorbed_by_an_opaque_piece_percent": 48, "daylight_through_a_10_nm_film_percent": 33, "width_of_hyperbolic_range_eV": 0.0, "absorption_of_a_small_sphere_in_water_um2_per_um3": {"400 to 700 nm": 15, "700 to 1350 nm": 7.2}, "mean_interband_ε2_from_800_to_2500_nm": 33}, "ground_state": {"method": "r²SCAN", "program": "dft", "energy_above_hull_meV_per_atom": 0, "magnetic_order": "none"}, "notes_on_the_results": {"notes": ["The free electrons' plasma energy is 2.60 eV (2.2 along a, 2.6 along b and 3.0 along c). The plasmon is given for light polarised along c, where the crystal conducts best. That polarisation's ε₁ first rises through zero at 1.86 eV, but with an ε₂ of 13 that is too damped to count as a plasmon. The lowest zero that is sharp, or has little loss, is the plasmon at 16.13 eV.", "For light polarised along c, the ε₂ of the transitions between bands is already over 1 at 0.3 eV, the lowest energy that is looked at, so no onset is given. A clear window, in which it stays under 1 just above the plasmon, is looked for only where the plasmon lies under 5 eV.", "At 633 nm, depending on the polarisation, it reflects 43% along a, 42% along b and 44% along c, a contrast of 2 points.", "The absorption of a small sphere of it in water has no strong, clear peak between 0.5 and 5 eV, but rises to 44 μm² per μm³ by 5 eV. The sphere's plasmon needs ε₁ near −3.5 and a small ε₂.", "From 5.26 eV to 6.43 eV, ε₁ is negative for one polarisation and positive for another, and that is the widest of several such stretches. But to count as hyperbolic it has to be larger in size than ε₂ in both, and no such range is 0.05 eV wide. Within that stretch it comes nearest at 5.71 eV, where ε is 0.88 + 8.3i along a, −0.98 + 9.4i along b and 0.22 + 8.2i along c."]}, "run_times": {"this_property": ["r²SCAN single point with independent-particle optics (20 atoms, 192 k-points, 181 empty bands): 44 min on 16 vCPUs (AMD EPYC)."]}}